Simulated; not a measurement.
{"formula": "TlSe2Cl6", "space_group": "C2/c", "property": "Bader charges", "method": {"name": "r²SCAN+rVV10, with Bader's analysis of the density", "program": "our DFT code", "known_error": "In our tests on over 100 crystals, our DFT code's and VASP's mean charges of an element differed by 0.01 e in the median, and by about 0.3 e at most, in perchlorates, where our DFT code's match a calculation with all the electrons."}, "notes": ["Sites are numbered by element in the order of the structure's list, and are given only where an element's atoms differ by 0.05 e or more.", "A Bader charge is not an oxidation state: in a salt it's usually smaller, and in an alloy it also counts how the atoms share the space.", "Our own script averages the atoms' charges, and gives any maximum of the density on a bond between two like atoms of a non-metal or metalloid to those atoms.", "Electrons between the atoms, as in an electride, count as an atom's unless the density has a maximum there.", "The values leave out spin–orbit coupling.", "The remaining notes are on the crystal's structure and ground state.", "Without a U, r²SCAN+rVV10 can turn an insulating oxide or halide with moments into a metal.", "r²SCAN+rVV10 can give a metal moments that are too large, or that the real one lacks, and can choose the wrong order."], "caution": "The crystal's structure or ground state is in some doubt; see the notes after the results.", "structure": {"cell": {"a": 13.934, "b": 10.719, "c": 7.189, "beta": 92.62}, "sites": [["Tl", "4e", 0, 0.1349, 0.25], ["Se", "8f", 0.2667, 0.1592, 0.772], ["Cl", "8f", 0.1512, 0.0741, 0.5664], ["Cl", "8f", 0.125, 0.2602, 0.9635], ["Cl", "8f", 0.1098, 0.4026, 0.3891]], "relaxed_in": "r²SCAN+rVV10", "starting_structure": "a calculated one from the Alexandria database"}, "values": {"mean_charges_e": {"Tl": 0.79, "Se": 0.84, "Cl": -0.41}, "charges_of_unlike_sites_e": {"Cl1": -0.45, "Cl2": -0.44, "Cl3": -0.34}, "mean_basin_volumes_Å3": {"Tl": 29.7, "Se": 22.9, "Cl": 31.0}}, "ground_state": {"method": "r²SCAN+rVV10", "program": "our DFT code", "energy_above_hull_meV_per_atom": 126, "magnetic_order": "ferromagnetic", "kind_of_order_is_decided_in_this_method": false}, "notes_on_the_results": {"notes": ["The basins leave out 3% of the cell, where the density is under 0.001 electrons per bohr³.", "The remaining notes are on the crystal's structure and ground state.", "The crystal's relaxation moved far from the starting structure.", "The magnetic order is undecided, since a rougher run with opposed spins, which are slight within the atomic spheres, ended near or below parallel spins and wasn't followed up."]}, "run_times": {"this_property": ["Our DFT code, r²SCAN+rVV10 single point with Bader charges (18 atoms, 180 k-points, spin-polarised): 1.8 min on 16 vCPUs (Intel Xeon)."]}}